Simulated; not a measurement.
{"formula": "MnGe2O6", "space_group": "P4_2/mnm", "property": "magnetic ordering temperature, exchange couplings and magnons", "method": {"name": "r²SCAN+U (U = 1.7 eV on Mn) fit to collinear orders' energies, with a classical Monte Carlo", "program": "The DFT code and UppASD 6.0.2", "known_error": "On oxides and fluorides with a U it was mostly too low, and came within a quarter of the measured ordering temperature for 7 of 9 in our first test but only 1 of 11 in a second, where it gave 0.1 to 2 times the measured one, and it was far too high for a ferromagnetic iodide."}, "notes": ["These values belong to the calculated collinear order, which may well not be the real one, and another order would have others.", "The couplings are from the energies of collinear orders, with the relaxed crystal held. 13 runs were made, in cells of up to 36 atoms. The k-meshes have 32 to 75 points.", "The model leaves out anisotropy, which can hold a collinear order against a small gain.", "The Curie–Weiss temperature is much rougher than an ordering temperature, and can have the wrong sign where couplings compete.", "A coupling's neighbours are the number of such pairs that an atom of its first site has, on average.", "With the same couplings, quantum spins S would have mean-field and Curie–Weiss temperatures (S + 1)/S times as large as these classical ones.", "With a U the couplings and magnons may still be too strong. Classical spins order too low, which can hide that in the temperature.", "The remaining notes are on the crystal's structure and ground state.", "In our tests on oxides, the gap in r²SCAN with a U missed measured ones by 0.5 eV on average, and was about as often too wide as too narrow.", "r²SCAN+U can choose the wrong magnetic order, or give one to a crystal that really has none."], "structure": {"cell": {"a": 4.403, "c": 8.645}, "sites": [["Mn", "2a", 0, 0, 0], ["Ge", "4e", 0, 0, 0.3334], ["O", "4f", 0.3065, 0.3065, 0], ["O", "8j", 0.3059, 0.3059, 0.3322]], "relaxed_in": "r²SCAN+U (U = 1.7 eV on Mn)", "starting_structure": "a calculated one from the Alexandria database"}, "values": {"curie_temperature_K": null, "mean_field_temperature_K": null, "curie_weiss_temperature_K": 15, "model_keeps_the_order": false, "magnon_bandwidth_meV": null, "mean_spins_with_what_they_induce_μB": {"Mn": 3.0}, "chief_couplings": [{"pair": "Mn–Mn", "distance_Å": 4.4, "neighbours": 4, "J_meV": -0.29}, {"pair": "Mn–Mn", "distance_Å": 5.33, "neighbours": 8, "J_meV": 0.93}, {"pair": "Mn–Mn", "distance_Å": 6.23, "neighbours": 2, "J_meV": -1.18}, {"pair": "Mn–Mn", "distance_Å": 8.64, "neighbours": 2, "J_meV": -0.07}]}, "ground_state": {"method": "r²SCAN+U", "program": "dft", "energy_above_hull_meV_per_atom": 0, "magnetic_order": "ferromagnetic"}, "notes_on_the_results": {"notes": ["They are fitted to E = −Σ J e·e over pairs of unit vectors, so a positive J favours parallel spins. There are 4 couplings, out to 8.6 Å, which take in those of longer bonds. The fit has no separate term for 2 bonds within that reach. The fit misses the energies by 0.01 meV per spin, where those energies span 7.5 meV per spin.", "All of one atom's couplings add up to: Mn +3.80 meV.", "Cooled in UppASD, the model ends in a spiral with a period of about 15 Å, 0.38 meV per spin below this order. That gain is 16.8% of the cooled state's energy. In that state the Mn–Mn pairs at 5.33 Å that are parallel in this order have a mean cosine of +0.59, and the Mn–Mn pairs at 6.23 Å that are parallel in this order have a mean cosine of −0.31.", "In a classical Monte Carlo (UppASD) the cooled state orders at 6.7 K, against 18 K in mean field. Since that state isn't the collinear order that was calculated, neither of its temperatures is given as a value.", "The remaining notes are on the crystal's structure and ground state.", "The gap depends on the magnetic order: on the k-points of the final runs in r²SCAN+U, an order with opposed spins at +0.8 meV per Mn has a gap about 0.4 eV wider than the given order's."]}, "run_times": {"this_property": ["r²SCAN+U single point, 4 runs (36 atoms, spin-polarised): from 10 s (32 k-points) to 14 s (45 k-points) on 16 vCPUs (AMD EPYC), summing to 47 s.", "r²SCAN+U single point, 9 runs (spin-polarised): from 8 s (18 atoms, 75 k-points) to 25 s (36 atoms, 32 k-points) on 4 vCPUs (AMD EPYC), summing to 2.9 min.", "UppASD, classical Heisenberg Monte Carlo temperature scan with the model's ground state (2 spins and 16 couplings per cell, supercells of some thousands of spins): 34 s on 16 vCPUs (AMD EPYC).", "Together these used 33 vCPU-minutes."]}}